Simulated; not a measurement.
{"formula": "Ca0.125Y0.875VO3", "space_group": "Pnma", "property": "random alloy", "of": {"alloy": "Ca1-xYxVO3", "x": 0.875}, "method": {"name": "r²SCAN+U (U = 1 eV on V) on a special quasirandom cell of 80 atoms, at 0 K and without the entropy of mixing; the gap is HSE06's without spin–orbit coupling, from that cell's highest filled level to its lowest empty one", "program": "The DFT code, and icet 4.0 for the arrangement", "known_error": "In our tests on seven magnetic oxides of Ti or V, HSE06's gap was 0.9 to 2.2 eV wider than the measured one."}, "notes": ["The gap is that of one small arrangement, whose outermost levels may lie on a few atoms, so it can differ in a larger cell.", "In our tests two codes' mixing energies differed by up to 1.3 meV per atom, which here would be 0.06 eV in the interaction parameter.", "HSE06 can hold up the moments of an open d shell, and open a false gap in a compound that is really a metal, or make a real gap far too wide.", "r²SCAN+U can choose the wrong magnetic order for an end member, or give one to a crystal that really has none.", "The cell holds only 2 Ca atoms, so it is a rough stand-in for a random alloy.", "The distances are means over each shared site's 8 nearest atoms.", "The formation energy is relative to fcc Ca, hcp Y (ferromagnetic in r²SCAN, unlike the real metal; the moments lower that metal by about 40 meV per Y atom), V's fitted energy and O₂'s fitted energy."], "caution": "Some of these results are doubtful; see the notes after them.", "values": {"band_gap_eV": 1.43, "mixing_energy_meV_per_atom": 0.4, "interaction_parameter_eV_per_shared_site": 0.018, "formation_energy_eV_per_atom": -3.244, "net_spin_moment_μB_per_atom": 0.38, "mean_sizes_of_spin_moments_in_atomic_spheres_μB": {"V": 1.42}, "density_g_per_cm3": 5.38, "volume_Å3_per_atom": 11.21, "volume_above_vegards_law_percent": -0.1, "mean_nearest_neighbour_distances_Å": {"Ca–O": 2.49, "Y–O": 2.42}}, "structure": {"cell": {"a": 5.61, "b": 7.581, "c": 5.273}, "sites": [[{"Ca": 0.125, "Y": 0.875}, "4c", 0.0673, 0.25, 0.4818], ["V", "4a", 0, 0, 0], ["O", "4c", 0.4606, 0.25, 0.6084], ["O", "8d", 0.1949, 0.555, 0.6955]], "relaxed_in": "r²SCAN+U", "starting_structure": "one between the relaxed CaVO3 and YVO3, both begun in the structure of CaVO3, which is a calculated one from the Materials Project"}, "ground_state": {"method": "r²SCAN+U", "program": "dft", "energy_above_hull_meV_per_atom": 2}, "notes_on_the_results": {"notes": ["The cell's spins were started in the ferromagnetic order that was found for YVO3, with its ions' orbitals filled as in the end members. Another cell, which was started in CaVO3's order, gave a mixing energy of 1.7 meV per atom, at x = 0.875. No other start was tried, so a lower state may exist, and a real alloy's spins may be disordered. The mixing energy is taken from each end member's own lowest state, which for CaVO3 is antiferromagnetic.", "A U can give moments to a compound with one d electron that really has none, as it does the metal SrVO₃, and VO₂, whose ions really pair. An end member here has similarly small moments, so the alloy's values may share that doubt.", "The structure is the supercell's average, in CaVO3's symmetry, and the atoms lie up to 0.13 Å from its sites. A learned potential took the relaxation's first steps, and DFT finished it."]}, "run_times": {"this_property": ["r²SCAN+U single point, 28 runs (20 atoms): from 9 s (90 k-points, light settings) to 45 s (96 k-points, spin-polarised, light settings) on 4 vCPUs (AMD EPYC), summing to 9.9 min.", "r²SCAN+U single point, 94 runs (spin-polarised): from 10 s (20 atoms, 192 k-points, light settings) to 26 min (80 atoms, 48 k-points) on 16 vCPUs, summing to 1.8 h.", "r²SCAN+U search for the lowest filling of the orbitals, 7 runs (20 atoms, spin-polarised, light settings): from 15 s to 9.0 min (both of those: 18 k-points) on 4 vCPUs (AMD EPYC), summing to 24 min.", "r²SCAN+U relaxation, 23 runs (spin-polarised): from 16 s (20 atoms, 36 k-points, 5 steps) to 20 min (80 atoms, 3×3×3 k-mesh, 7 steps) on 16 vCPUs (AMD EPYC), summing to 53 min.", "r²SCAN+U single point with band energies, 7 runs (spin-polarised): from 16 s (20 atoms, 200 k-points, bands at 10 k-points) to 28 min (80 atoms, 48 k-points, bands at 119 k-points) on 16 vCPUs (AMD EPYC), summing to 52 min.", "The learned potential PET-OMat, first guess at the structure, which DFT may not use (20 atoms): 9 s on 4 vCPUs (AMD EPYC).", "The learned potential PET-OMat, relaxations of the shaken end members, with the choice of their supercell (80 atoms): 37 s on 4 vCPUs (AMD EPYC).", "icet and the learned potential PET-OMat, search for a special quasirandom structure, and its relaxation to start DFT from (80 atoms): 1.8 min on 4 vCPUs (AMD EPYC).", "r²SCAN+U relaxation, unconverged, 4 runs (80 atoms, 3×3×3 k-mesh, spin-polarised, 6 steps): 21 to 31 min each on 16 vCPUs (AMD EPYC), summing to 1.7 h.", "HSE06 single point with band energies (80 atoms, 8 k-points, bands at 3 k-points, spin-polarised): 9.7 min on 32 vCPUs (AMD EPYC).", "Together these used 91 vCPU-hours.", "Its runs, timed or not, include those on its pure end members."]}}